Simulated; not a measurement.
{"formula": "C6H10N4O6", "space_group": "C2/c", "property": "relaxed structure and formation energy", "method": {"name": "r²SCAN+rVV10", "program": "dft", "known_error": "On molecular and organic crystals with hydrogen in our tests, none with a Hubbard U, it put 14 formation energies 0.1 eV per atom below their measured enthalpies, and made volumes 5% too small, on average. Its competing phases and elements may have used any of our builds. Put on one zero, their energies agreed within 0.13 meV per atom in nine of ten, but about one magnetic run in fifty ended in another state."}, "notes": ["The hull is built from a list of measured and predicted phases of these elements, in the same method. Most of those were relaxed by a learned potential and then loosely by DFT, which in a few left the potential's cell as it was.", "The formation energy leaves out zero-point energy, which matters with so much hydrogen, and in our tests those of compounds rich in N–H bonds lay 0.06 to 0.19 eV per atom below their measured enthalpies.", "The cohesive energy is relative to free atoms, and not to free molecules.", "An organic compound can lie far above the hull and still keep, since its bonds change only over high barriers.", "The groups are judged by their atoms' distances, and leave out bonds to metals.", "A label such as C1 counts that element's sites, in the structure's order.", "The formation energy is relative to graphite, H₂ molecules, O₂ molecules and N₂ molecules.", "Our list of phases has no other structure of this formula, so none was compared.", "In a crystal of molecules, the gap in r²SCAN+rVV10 was typically 35 to 45% narrower than by G₀W₀ in our tests."], "structure": {"cell": {"a": 15.716, "b": 9.587, "c": 7.029, "beta": 114.22}, "sites": [["C", "4e", 0, 0.0396, 0.25], ["C", "4e", 0, 0.3301, 0.25], ["C", "8f", 0.0666, 0.2557, 0.4114], ["C", "8f", 0.0683, 0.1112, 0.4133], ["H", "4e", 0, 0.443, 0.25], ["H", "4e", 0, 0.9267, 0.25], ["H", "8f", 0.1217, 0.0552, 0.54], ["H", "8f", 0.1198, 0.34, 0.7118], ["H", "8f", 0.1423, 0.4337, 0.5387], ["H", "8f", 0.2006, 0.2817, 0.6336], ["O", "8f", 0.1119, 0.388, 0.9427], ["O", "8f", 0.1732, 0.1825, 0.0343], ["O", "8f", 0.2091, 0.3497, 0.2627], ["N", "8f", 0.1367, 0.3322, 0.5829], ["N", "8f", 0.1652, 0.3045, 0.081]], "relaxed_in": "r²SCAN+rVV10", "before_relaxation": {"source": "a measured one from the Crystallography Open Database", "space_group": "C2/c", "cell": {"a": 16.255, "b": 9.621, "c": 7.107, "beta": 115.51}, "sites": [["C", "4e", 0, 0.0412, 0.25], ["C", "4e", 0, 0.3309, 0.25], ["C", "8f", 0.0668, 0.2567, 0.4096], ["C", "8f", 0.0685, 0.1126, 0.4119], ["H", "4e", 0, 0.4297, 0.25], ["H", "4e", 0, 0.9425, 0.25], ["H", "8f", 0.1156, 0.0636, 0.5218], ["H", "8f", 0.1261, 0.338, 0.7], ["H", "8f", 0.1409, 0.421, 0.535], ["H", "8f", 0.1918, 0.2853, 0.624], ["O", "8f", 0.1134, 0.3867, 0.9406], ["O", "8f", 0.1742, 0.1824, 0.0349], ["O", "8f", 0.2079, 0.3483, 0.2637], ["N", "8f", 0.1375, 0.3332, 0.5809], ["N", "8f", 0.1657, 0.3036, 0.0809]]}}, "values": {"formation_energy_eV_per_atom": -0.304, "energy_above_hull_meV_per_atom": 442, "cohesive_energy_eV_per_atom": 4.38, "band_gap_eV": 4.07, "gap_is_direct": false, "least_direct_gap_eV": 4.09, "density_g_per_cm3": 1.61, "volume_Å3_per_atom": 9.29, "magnetic_order": "none", "covalent_groups_of_non_metals_per_formula_unit": {"C6H10N2": 1, "NO3": 2}, "dimensions_of_bonding": 0, "is_polar": false, "nearest_neighbours_Å": {"H–N": 1.04, "C–H": 1.08, "O–N": 1.23, "C–C": 1.38}, "neighbours": {"C1, C2 and C4": "1 H at 1.08 Å and 2 C at 1.38 to 1.39 Å (C–C–C 118 to 121°)", "C3": "2 C at 1.38 and 1.39 Å and 1 N at 1.45 Å", "H1, H2 and H3": "1 C at 1.08 Å", "H4": "1 N at 1.05 Å, facing 1 O at 1.74 Å (N–H···O 165°)", "H5 and H6": "1 N at 1.04 Å, facing 1 O at 1.81 to 1.83 Å (N–H···O 161 to 162°)", "O1, O2 and O3": "1 N at 1.23 to 1.27 Å", "N1": "3 H (2 at 1.04 and 1 at 1.05 Å) and 1 C at 1.45 Å", "N2": "3 O (1 at 1.23, 1 at 1.25 and 1 at 1.27 Å)"}, "lowest_mixture_of_other_formulas": [{"formula": "NH4HCO3", "space_group": "Pccn", "share_of_atoms": 0.769, "formation_energy_eV_per_atom": -0.965, "structure_is_from": "the Materials Project"}, {"formula": "C", "share_of_atoms": 0.154}, {"formula": "N2", "space_group": "P4_2/mnm", "share_of_atoms": 0.077, "formation_energy_eV_per_atom": -0.047, "structure_is_from": "the Materials Project"}], "energy_above_that_mixture_meV_per_atom": 442}, "measured": ["Measured at 100 K: a = 16.255 Å, b = 9.621 Å, c = 7.107 Å and β = 115.51° (Portis et al., Acta Crystallographica E, 2009; COD 2223676). The relaxed volume is 3.7% smaller. In the measured cell, the relaxed fractional coordinates put every atom but H within 0.04 Å of its measured place, and every H within 0.16 Å. A measured place of H is often rough, above all where it was found with X-rays, which hardly see H and put it too near the atom that it is bonded to.", "Measured: volume 9.65 Å³/atom (100 K, diffraction)."], "notes_on_the_results": {"notes": ["DFT reaches this structure both by itself and after a learned potential has taken the relaxation's first steps. No distortion of lower symmetry was looked for, except any that an order of spins or orbitals brings, so the crystal may be unstable against one.", "The strongest bonds, judged by their lengths, form separate C₆H₁₀N₂ and NO₃ groups, and the shortest contact between those is H–O at 1.74 Å. Between atoms other than H it is O–N at 2.76 Å.", "The relaxed crystal is itself among the listed phases, and the Materials Project or the COD lists a sample in its space group.", "No moments survive from a start with parallel spins.", "The band gap is indirect, from a point near k = (0.78, 0.05, −0.39) to a point near k = (0.49, 0, 0.41). At their nearest, the two edges' k-points lie 0.28 Å⁻¹ apart. The least direct gap lies at a point near k = (0.78, 0.05, −0.56). Here k is in the reciprocal axes of the conventional cell."]}, "run_times": {"relaxation_and_ground_state": ["The learned potential PET-MAD, first guess at the structure, which DFT may not use (52 atoms): 25 s on 4 vCPUs (AMD EPYC).", "r²SCAN+rVV10 single point, 2 runs (52 atoms, 24 k-points, spin-polarised): 12 to 17 s each on 16 vCPUs (AMD EPYC).", "r²SCAN+rVV10 relaxation, 5 runs (52 atoms): from 9 s (24 k-points, 2 steps) to 26 s (24 k-points, 13 steps) on 16 vCPUs, summing to 75 s.", "r²SCAN+rVV10 single point with band energies, 3 runs (52 atoms, 24 k-points): from 8 s (bands at 17 k-points) to 19 s (bands at 72 k-points) on 16 vCPUs (AMD EPYC), summing to 38 s.", "Together these used 40 vCPU-minutes."]}}